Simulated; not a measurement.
{"formula": "V3B4", "space_group": "Immm", "property": "pair of antisites", "of": {"defect": "B and V on each other's sites", "ends_as": "another defect, in which an exchanged atom lies far from the site that it was given", "charge": 0}, "method": {"name": "r²SCAN supercell, relaxed in a fixed cell", "program": "dft", "known_error": "It wasn't checked against measurement; in seven tests a larger cell changed it by up to 0.34 eV, and may change it by more where the two atoms aren't neighbours or leave their sites."}, "notes": ["Two nearby atoms of unlike elements, from among B and V, were exchanged in a supercell of 91 atoms that repeats every 10.0 Å, and all atoms were relaxed in the fixed cell.", "An element's sites are numbered in the order in which the structure lists them."], "caution": "Some of these results are doubtful; see the notes after them.", "values": {"energy_to_exchange_two_nearby_atoms_eV": 7.47}, "structure": {"cell": {"a": 2.967, "b": 3.025, "c": 13.155}, "sites": [["V", "2a", 0, 0, 0], ["V", "4j", 0.5, 0, 0.1875], ["B", "4i", 0, 0, 0.4344], ["B", "4j", 0.5, 0, 0.3633]], "relaxed_in": "r²SCAN", "starting_structure": "a calculated one from the Materials Project"}, "ground_state": {"method": "r²SCAN", "program": "dft", "energy_above_hull_meV_per_atom": 0, "magnetic_order": "none"}, "notes_on_the_results": {"notes": ["The cheapest pair that stays exchanged is B2–V2 (2.31 Å), whose exchange takes 7.47 eV.", "The exchanged B ends 1.1 Å from the site that it was given, so the energy is that of what the swap turns into, and not of a plain pair of antisites. The distances that shorten by 0.4 Å or more, to under 3.6 Å, are 1 B–V from 2.97 to 2.03 Å, 2 B–V from 2.68 to 2.28 Å, 2 B–B from 2.22 to 1.71 Å, 1 B–V from 2.88 to 2.43 Å, 1 V–V from 3.76 to 3.16 Å, 2 V–V from 3.81 to 3.40 Å and 11 more, which may include new bonds. Besides, 1 B and 1 V move by 0.8 to 1.1 Å.", "A learned potential (PET-OMat) gave DFT its first guesses. It also pushed the atoms around this pair to look for other minima, and the lowest that it reached in that way led DFT to the form that counts. Also relaxed: B1–V2 (3.66 Å), 0.15 eV higher; B1–V2 (3.57 Å) from its first guess, 0.33 eV higher; B1–V2 (3.70 Å), 0.36 eV higher; B2–V2 (2.31 Å) from its first guess, 0.50 eV higher; B1–V2 (3.57 Å) from a pushed guess, 0.75 eV higher. B1–V1 (2.29 Å), B1–V2 (2.20 Å), B2–V1 (2.35 Å) and B2–V2 (2.22 Å) don't count, since in that potential one of the two atoms goes back to its own site. Further pairs were relaxed only with that potential, which puts B2–V1 (3.78 Å), B1–V1 (4.78 Å) and B1–V1 (4.85 Å) higher, though it can misrank them."]}, "run_times": {"this_property": ["The learned potential PET-OMat, relaxations of a supercell with an antisite pair, 2 runs (91 atoms): 73 s (5 defect positions) and 91 s (6 defect positions) on 16 vCPUs.", "r²SCAN relaxation in a fixed cell, 8 runs (91 atoms, 3×3×3 k-mesh): from 6.1 min to 15 min (both of those: 7 steps) on 16 vCPUs, summing to 80 min.", "r²SCAN single point, 15 runs: from 29 s (7 atoms, 2,496 k-points) to 15 min (91 atoms, 192 k-points) on 16 vCPUs, summing to 1.8 h.", "r²SCAN single point (7 atoms, 351 k-points): 8 s on 4 vCPUs (AMD EPYC).", "Together these used 50 vCPU-hours.", "Its runs, timed or not, include those on the perfect crystal."]}}